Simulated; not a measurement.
{"formula": "Sr2VN3", "space_group": "C2/c", "property": "point defect", "of": {"defect": "Tb on Sr's site", "site": ["Sr", "8f", 0.2456, 0.1109, 0.4228]}, "method": {"name": "HSE06 supercell at one k-point, with the atoms held where r²SCAN left them after a search in PBEsol, and corrected for its size, with the 4f electrons of Tb held in the core, as many as Tb³⁺ has", "program": "VASP 6.6.1, with our DFT code for the band gap and the permittivities, and pydefect 0.10.1 for the correction", "known_error": "This sort of defect wasn't checked systematically, but donors' levels deeper than 0.1 eV were 0.3 eV from measured ones on average, and anion vacancies' 0.5 eV; any level at which the 4f shell of Tb gains or loses an electron is missing, and so is any charge that needs one."}, "notes": ["Charges from +1 to −1 were calculated, in a supercell of 72 atoms whose images lie 10.2 Å apart. There, at one mean-value k-point, away from Γ, VASP relaxed eleven defect structures with PBEsol, and then, with r²SCAN, the best at each charge that the defect held. A relaxation stops, often at its first step in the second functional, once it is predicted to gain under 4 meV more in the first or 8 meV in the second, and that gain is counted. One that runs out of steps may have up to 50 meV left. The size correction (after Kumagai and Oba) uses a static permittivity of 15 to 25 by axis. Of two sites it is on the one that is lowest at a charge of +1, by 0.53 eV in PBEsol. Its other charges were started only there, and on another site its levels may differ.", "Only the nearest neighbours are listed, so longer bonds may be left out.", "The remaining notes are on the crystal's structure and ground state.", "The gap in r²SCAN is typically 20 to 30% too narrow, by our tests."], "caution": "Some of these results are doubtful; see the notes after them.", "values": {"host_band_gap_eV": 2.54, "stable_charges": [1, 0], "further_charges_may_be_stable": true, "transition_levels": [{"charges": "+1/0", "above_valence_band_eV": null, "below_conduction_band_eV": null}]}, "structure": {"cell": {"a": 5.703, "b": 10.987, "c": 12.296, "beta": 90.75}, "sites": [["Sr", "8f", 0.2456, 0.1109, 0.4228], ["Sr", "8f", 0.2464, 0.1973, 0.8539], ["V", "8f", 0.2449, 0.4978, 0.3359], ["N", "4e", 0, 0.0237, 0.25], ["N", "4e", 0, 0.5516, 0.25], ["N", "8f", 0.2239, 0.3399, 0.3666], ["N", "8f", 0.2394, 0.0894, 0.0467]], "relaxed_in": "r²SCAN", "starting_structure": "a calculated one from the Materials Project"}, "ground_state": {"method": "r²SCAN", "program": "our DFT code", "energy_above_hull_meV_per_atom": 0, "magnetic_order": "none"}, "notes_on_the_results": {"notes": ["VASP then ran HSE06 on two of the defect's structures and on the perfect cell, with the atoms held. Those are the states that were stable in r²SCAN or might become so, and the hybrid hasn't tested any other charge. The valence-band top is the perfect cell's highest level, moved by r²SCAN's step from its k-point to the true top, and the gap of 2.5 eV is HSE06's by our DFT code.", "A carrier is widely spread in the hybrid. In so small a cell its exchange with itself and the size correction then make its level too deep, so that isn't settled.", "As the Fermi level rises through the gap, the defect's charge goes from +1 to 0. (+1/0) isn't settled, and came out 2.29 eV above the valence-band top and 0.25 eV below the conduction-band bottom. No negative state was found to be stable in the gap.", "Counting from the valence-band top, the study from r²SCAN's energies, in the same gap, has (+1/0) shallow, about 0.034 eV from the conduction-band bottom by a hydrogen-like model.", "At a charge of +1, it has 7 N at 2.43 to 3.14 Å, where Sr had 7 N at 2.61 to 2.97 Å. At a charge of 0, with one unpaired electron and 68% of the atoms' spin on six V, it has 6 N at 2.42 to 2.56 Å, where Sr had 7 N at 2.61 to 2.97 Å (of which 1 N is now 3.17 Å away).", "At a charge of 0 a carrier has a wide orbital, which in so small a cell gains up to 0.11 eV too much by exchange with itself, so it may be bound that much less.", "The 4f electrons of Tb are held in the core, so any band edge, level or trapping that they would bring is left out. At a charge of −1 the extra electrons spread widely from each of the search's usual starting structures that settled in PBEsol, whose conduction band lies too low. So four distorted starting structures were relaxed again at a k-point where that band lies 0.28 eV higher. None gave a settled structure with those electrons localised in the gap. A DX centre isn't ruled out.", "HSE06 often makes so wide a gap too narrow, by a few tenths of an eV or, in the widest, by over 2 eV, so levels may lie further from one edge or both than is given, and one just inside the true gap may be missed."]}, "run_times": {"this_property": ["Our DFT code, r²SCAN single point (24 atoms, 30 k-points): 16 s on 4 vCPUs (AMD EPYC).", "Our DFT code, HSE06 single point with band energies (24 atoms, 30 k-points, bands at 5 k-points): 4.6 min on 16 vCPUs (AMD EPYC).", "Our DFT code, r²SCAN single point with band energies (24 atoms, 75 k-points, bands at 4 k-points): 12 s on 16 vCPUs (AMD EPYC).", "Our DFT code, r²SCAN DFPT Γ-point phonons, permittivity and Born charges with their ground state (24 atoms, 48 k-points, further k-points of its own for the field's response): 99 s on 16 vCPUs (AMD EPYC).", "pydefect, finite-size charge corrections, 16 runs: 2 to 3 s each on 4 vCPUs (AMD EPYC), summing to 35 s.", "Its runs, timed or not, include those on the perfect crystal, and the semilocal search for the defect's structures."]}}